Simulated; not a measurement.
{"formula": "LiSnBr3", "space_group": "Cmc2_1", "property": "one free layer's structure and bands, and the energy to peel it off the crystal", "method": {"name": "r²SCAN+rVV10, with HSE06 for the gap that is marked so", "program": "our DFT code", "known_error": "In our tests its exfoliation energies lay within the wide scatter of measurements for three crystals and 35% under the one measurement for a fourth, the gaps of 11 monolayers were on average a fifth narrower than tunnelling spectra give on a substrate (which itself narrows them), and the ionisation energies of three dichalcogenides were within 0.15 eV of the usual values on a substrate, so that with the narrow gaps their affinities came out 0.4 to 0.6 eV too large, while wide-gap BN's ionisation energy was 1.5 eV too small. Those tests were all without HSE06."}, "notes": ["X lies along the layer's a, and Y along its b.", "The layer is polar, so its ionisation energies and affinities are for its lower face and then its upper one, by the heights in its structure.", "The layer's other figures leave out spin–orbit coupling.", "The layer was relaxed with about 14 Å of vacuum between its images, keeping its symmetry, and wasn't tested for distortions or unstable vibrations. Its cell is converged to about 0.3% by its stress, with any steps made between relaxations in fixed cells.", "The space group and the ground state are the bulk crystal's, as are the sizes of the errors in the later notes, though their warnings about the method hold for the layer too.", "The remaining notes are on the crystal's structure and ground state.", "The gap of a halide in r²SCAN+rVV10 is typically 25 to 35% too narrow, by our tests.", "With spin–orbit coupling a gap in r²SCAN+rVV10 is usually too narrow, so it needn't be nearer the real one than the gap without."], "caution": "Some of these results are doubtful; see the notes after them.", "structure": {"free_layer": {"layer_group_in_its_standard_setting": "pm11", "cell": {"a": 4.256, "b": 6.562, "gamma": 90.0}, "columns": ["element", "x", "y", "height_Å"], "atoms": [["Li", 0.0, 0.1832, 0.707], ["Sn", 0.5, 0.6114, -0.499], ["Br", 0.0, 0.3396, -1.577], ["Br", 0.0, 0.8119, 1.081], ["Br", 0.5, 0.3473, 1.577]], "relaxed_in": "r²SCAN+rVV10"}, "bulk_crystal": {"cell": {"a": 4.303, "b": 21.934, "c": 6.622}, "sites": [["Li", "4a", 0, 0.0969, 0], ["Sn", "4a", 0, 0.3447, 0.0749], ["Br", "4a", 0, 0.0866, 0.3726], ["Br", "4a", 0, 0.2042, 0.8498], ["Br", "4a", 0, 0.4406, 0.3407]], "relaxed_in": "r²SCAN+rVV10", "starting_structure": "a calculated one from the Alexandria database"}}, "values": {"exfoliation_energy_meV_per_Å2": 12.4, "exfoliation_energy_meV_per_atom": 71, "exfoliation_energy_from_a_better_stacking_meV_per_Å2": 14.0, "layer_band_gap_eV": 3.59, "layer_gap_is_direct": false, "layer_least_direct_gap_eV": 3.71, "layer_valence_top_at": "a point 0.4 of the way from Γ to X", "layer_conduction_bottom_at": "Y", "layer_band_gap_hse06_eV": 4.05, "layer_band_gap_with_spin_orbit_eV": 3.43, "layer_ionisation_energy_eV": [6.47, 6.79], "layer_electron_affinity_eV": [2.88, 3.2], "layer_step_in_vacuum_level_eV": 0.32, "layer_magnetic_order": "none", "layer_thickness_between_outermost_nuclei_Å": 3.15, "layer_strain_when_freed_percent": {"least": -1.1, "greatest": -0.9}, "layer_spacing_in_the_crystal_Å": 5.48, "shortest_contact_between_layers_Å": 3.42}, "ground_state": {"method": "r²SCAN+rVV10", "program": "our DFT code", "energy_above_hull_meV_per_atom": 44, "magnetic_order": "none"}, "repeats": [{"of": "the peeling of one layer", "report": ["VASP repeated the free layer in r²SCAN+rVV10, with its atoms where our DFT code left them, and our DFT code's figures are in brackets: its gap is 3.60 eV (3.59), its least direct gap is 0.12 eV more than that (0.12), its highest filled level lies 6.63 eV below the vacuum's (6.63), its lowest empty one 3.03 eV (3.04), the step across it is 0.33 eV (0.32) and the exfoliation energy is 12.4 meV/Å² (12.4). The band edges were looked for on a mesh, at the special points and where our DFT code has them, in the cell that it finds for the bands, with no further search."]}], "notes_on_the_results": {"notes": ["By an estimate from runs of rigid layers, the crystal would gain 1.6 meV/Å² by sliding its layers to another stacking.", "Where the edges lie is less sure than the gap, since other valleys may come close.", "In HSE06, by our DFT code, at the same positions and without spin–orbit coupling or a dipole correction, the layer's gap is 4.05 eV, indirect by 0.13 eV. The crystal's gap in HSE06 is 3.55 eV.", "In our DFT code's r²SCAN+rVV10, with no dipole correction, the layer's gap is 3.43 eV with spin–orbit coupling and 3.59 eV without.", "The shortest contact between the crystal's layers is Sn–Br, which may be partly a chemical bond, unlike those in the van der Waals crystals of our tests.", "The remaining notes are on the crystal's structure and ground state.", "Another structure of this formula, one built by analogy in space group R3c, lies 18 meV per atom below the crystal."]}, "run_times": {"this_property": ["Our DFT code, r²SCAN+rVV10 single point, 22 runs: from 6 s (5 atoms, 18 k-points) to 22 s (10 atoms, 72 k-points) on 4 vCPUs, summing to 4.4 min.", "Our DFT code, r²SCAN+rVV10 single point, 15 runs (10 atoms, 72 k-points): 4 to 29 s each on 16 vCPUs, summing to 1.9 min.", "Our DFT code, r²SCAN+rVV10 relaxation in a fixed cell, 4 runs (5 atoms, 24 k-points, cell with vacuum): from 13 s (4 steps) to 15 s (5 steps) on 4 vCPUs, summing to 55 s.", "Our DFT code, r²SCAN+rVV10 single point with band energies, 3 runs (5 atoms, 24 k-points, cell with vacuum): from 14 s (bands at 40 k-points) to 25 s (bands at 56 k-points) on 4 vCPUs, summing to 54 s.", "Our DFT code, r²SCAN+rVV10 single point with band energies, 3 runs (5 atoms, 24 k-points, cell with vacuum): from 4 s (bands at 96 k-points) to 7 s (bands at 81 k-points) on 16 vCPUs, summing to 17 s.", "Our DFT code, HSE06 single point with band energies, 2 runs (bands at 5 k-points): 17 s (5 atoms, 15 k-points, cell with vacuum) and 22 s (10 atoms, 36 k-points) on 16 vCPUs (Intel Xeon).", "Our DFT code, r²SCAN+rVV10+SOC single point with band energies, 2 runs (5 atoms, 18 k-points): 10 s (bands at 14 k-points) and 14 s (with a search for the band edges over many further k-points) on 16 vCPUs (Intel Xeon).", "Together these used 76 vCPU-minutes."]}}